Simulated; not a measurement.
{"formula": "Ba3Ta6Si4O26", "space_group": "P-62m", "property": "band gap under pressure", "method": {"name": "r²SCAN, from cells of slightly less and more volume with the shape and atoms relaxed, at 0 K", "program": "dft", "known_error": "In our tests of r²SCAN on nine mostly stiff crystals without moments, the gap's dE/d ln V was on average 1.0 eV from the measured one and its dE/dP 7 meV per GPa, though a soft crystal's error per GPa can be many times that."}, "notes": ["The slopes leave out spin–orbit coupling, which can change them.", "The remaining notes are on the crystal's structure and ground state.", "In a wide-gap oxide of Ti, V, Nb, Ta, Mo or W, the gap in r²SCAN is typically 0 to 15% below the measured edge of absorption, by our tests."], "structure": {"cell": {"a": 9.034, "c": 7.737}, "sites": [["Ba", "3f", 0.3972, 0, 0], ["Ta", "6i", 0.7618, 0, 0.256], ["Si", "4h", "1/3", "2/3", 0.2933], ["O", "2d", "1/3", "2/3", 0.5], ["O", "3f", 0.773, 0, 0], ["O", "3g", 0.7197, 0, 0.5], ["O", "6i", 0.1786, 0, 0.2676], ["O", "12l", 0.1826, 0.6948, 0.2151]], "relaxed_in": "r²SCAN", "starting_structure": "a measured one from the Crystallography Open Database"}, "values": {"gap_slope_with_pressure_meV_per_GPa": 44.8, "gap_slope_with_log_volume_eV": -4.96, "least_direct_gap_slope_with_log_volume_eV": -4.77, "hydrostatic_bulk_modulus_GPa": 111}, "ground_state": {"method": "r²SCAN", "program": "dft", "energy_above_hull_meV_per_atom": 0, "band_gap_eV": 3.63, "band_gap_with_spin_orbit_eV": 3.6, "magnetic_order": "none"}, "notes_on_the_results": {"notes": ["With 2% less and more volume (steps of 0.02 in ln V), and the shape and atoms relaxed, the pressure changes by +2.16 and −2.27 GPa, which is a bulk modulus of 111 GPa. Each 1% of volume changes a by 0.30% and c by 0.41%.", "The r²SCAN gap changes by +102 meV when squeezed and by −96 meV when stretched, so dE/d ln V is −4.96 eV and dE/dP is 44.8 meV per GPa.", "The least direct gap changes by +99 meV when squeezed and by −91 meV when stretched, so its dE/d ln V is −4.77 eV and its dE/dP is 43.1 meV per GPa."]}, "run_times": {"this_property": ["r²SCAN relaxation in a fixed cell, 5 runs (39 atoms, 80 k-points): from 31 s (2 steps) to 60 s (6 steps) on 16 vCPUs (AMD EPYC), summing to 4.0 min.", "r²SCAN single point with band energies, 3 runs (39 atoms, 3×3×3 k-mesh, bands at 18 k-points): 19 to 23 s each on 16 vCPUs (AMD EPYC), summing to 63 s.", "Together these used 82 vCPU-minutes."]}}